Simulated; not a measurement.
{"series": "A free film of a compound in the phase monoclinic (P2₁/c) with (001) faces, 6 layers of cations thick, in a 2×1 cell, at its crystal's own lattice, bare, doped with 1 × (2 Dy for the host's cation and 1 O vacancy) in the cell", "what_changes": "the compound", "about": "These values are gathered from the members' own records, and the series may have further members that aren't given here. A pair of members is compared in the methods that have both. The methods disagree on it if two put it in opposite orders, each by more than any stated margin, and it's otherwise too close to tell if one is within that margin. Signs are counted likewise. A percentage is null where the mean size is within the margin. Agreement between methods doesn't show that they're right.", "quantities": [{"quantity": "the segregation energy from the second to the top layer, in eV for each atom of the first-named dopant", "methods_and_checks": ["Single points, in VASP unless another code is named, on r²SCAN+rVV10 structures that the learned potential PET-MAD searched, at 0 K with static nuclei. One-shot HSE06 is HSE06's energy and levels on r²SCAN+rVV10's orbitals, without self-consistency. Each member is in the lowest form that was found to keep its phase and its dopants' depth, and their sites in those needn't be alike. r²SCAN+rVV10's segregation energies, against 4 estimated from annealed surfaces (Y in ZrO2 and Al2O3, Ca in MgO and Mg in Al2O3): 143% off on average (our mark is 50%), and 3 are too large in size; 4 of 4 have the right sign. This missed our marks. Their trends across dopants, and the solution energies, are unchecked. A search with twice the effort, from another seed, found a lower form, by over 0.05 eV a cell, in 3 of 35 of the dopants' depths that keep their phase. The largest gain was 1.05 eV a cell, or 70% of their mean solution energy."], "members": [{"member": "HfO2", "note": "Its record lists doubts. With the dopants in the second layer, the O vacancy has ended at or partly at the top face, so the values there include its own segregation.", "r²SCAN+rVV10": -0.152, "r²SCAN": -0.055, "PBEsol": -0.082, "LDA": -0.263, "one-shot HSE06": 0.042}, {"member": "ZrO2", "note": "The film leaves its phase with the dopants in the middle, so no value here counts from that. The undoped film may have such a lower form too, whether or not its own record has found one, so this doesn't show that the dopants cause it.", "r²SCAN+rVV10": -0.012, "r²SCAN": 0.06, "PBEsol": 0.035, "LDA": -0.132, "one-shot HSE06": 0.127}, {"member": "Hf0.5Zr0.5O2", "note": "Its record lists doubts. With the dopants in the second layer, the O vacancy has ended at or partly at the top face, so the values there include its own segregation.", "r²SCAN+rVV10": -0.086, "r²SCAN": -0.006, "PBEsol": -0.025, "LDA": -0.185, "one-shot HSE06": 0.08}], "agreement": {"margin": 0.03, "all methods": {"on_each_member's_sign": {"agree": 0, "disagree": 3}, "on_each_pair's_order": {"agree": 3, "disagree": 0}}, "r²SCAN against r²SCAN+rVV10": {"on_each_member's_sign": {"agree": 1, "disagree": 0, "too_close_to_tell": 2}, "on_each_pair's_order": {"agree": 3, "disagree": 0}, "mean_difference": 0.083, "mean_absolute_difference_as_percent_of_the_mean_size": 99.6, "mean_absolute_difference_in_changes_between_members_as_percent_of_their_mean_size": 17.9}, "PBEsol against r²SCAN+rVV10": {"on_each_member's_sign": {"agree": 1, "disagree": 0, "too_close_to_tell": 2}, "on_each_pair's_order": {"agree": 3, "disagree": 0}, "mean_difference": 0.0593, "mean_absolute_difference_as_percent_of_the_mean_size": 71.2, "mean_absolute_difference_in_changes_between_members_as_percent_of_their_mean_size": 16.4}, "LDA against r²SCAN+rVV10": {"on_each_member's_sign": {"agree": 2, "disagree": 0, "too_close_to_tell": 1}, "on_each_pair's_order": {"agree": 3, "disagree": 0}, "mean_difference": -0.11, "mean_absolute_difference_as_percent_of_the_mean_size": 132.0, "mean_absolute_difference_in_changes_between_members_as_percent_of_their_mean_size": 15.0}, "one-shot HSE06 against r²SCAN+rVV10": {"on_each_member's_sign": {"agree": 0, "disagree": 2, "too_close_to_tell": 1}, "on_each_pair's_order": {"agree": 3, "disagree": 0}, "mean_difference": 0.166, "mean_absolute_difference_as_percent_of_the_mean_size": 199.6, "mean_absolute_difference_in_changes_between_members_as_percent_of_their_mean_size": 39.3}}}, {"quantity": "the solution energy in the top layer, against the dopants' and the host's own compounds, in eV for each atom of the first-named dopant", "methods_and_checks": ["Single points, in VASP unless another code is named, on r²SCAN+rVV10 structures that the learned potential PET-MAD searched, at 0 K with static nuclei. One-shot HSE06 is HSE06's energy and levels on r²SCAN+rVV10's orbitals, without self-consistency. Each member is in the lowest form that was found to keep its phase and its dopants' depth, and their sites in those needn't be alike. r²SCAN+rVV10's segregation energies, against 4 estimated from annealed surfaces (Y in ZrO2 and Al2O3, Ca in MgO and Mg in Al2O3): 143% off on average (our mark is 50%), and 3 are too large in size; 4 of 4 have the right sign. This missed our marks. Their trends across dopants, and the solution energies, are unchecked. A search with twice the effort, from another seed, found a lower form, by over 0.05 eV a cell, in 3 of 35 of the dopants' depths that keep their phase. The largest gain was 1.05 eV a cell, or 70% of their mean solution energy."], "members": [{"member": "HfO2", "note": "Its record lists doubts. With the dopants in the second layer, the O vacancy has ended at or partly at the top face, so the values there include its own segregation.", "r²SCAN+rVV10": -0.295, "r²SCAN": -0.192, "PBEsol": -0.272, "LDA": -0.479, "one-shot HSE06": -0.14}, {"member": "ZrO2", "note": "The film leaves its phase with the dopants in the middle, so no value here counts from that. The undoped film may have such a lower form too, whether or not its own record has found one, so this doesn't show that the dopants cause it.", "r²SCAN+rVV10": -0.078, "r²SCAN": -0.003, "PBEsol": -0.063, "LDA": -0.24, "one-shot HSE06": 0.033}, {"member": "Hf0.5Zr0.5O2", "note": "Its record lists doubts. With the dopants in the second layer, the O vacancy has ended at or partly at the top face, so the values there include its own segregation.", "r²SCAN+rVV10": -0.222, "r²SCAN": -0.127, "PBEsol": -0.234, "LDA": -0.431, "one-shot HSE06": -0.104}], "agreement": {"margin": 0.03, "all methods": {"on_each_member's_sign": {"agree": 2, "disagree": 1}, "on_each_pair's_order": {"agree": 3, "disagree": 0}}, "r²SCAN against r²SCAN+rVV10": {"on_each_member's_sign": {"agree": 2, "disagree": 0, "too_close_to_tell": 1}, "on_each_pair's_order": {"agree": 3, "disagree": 0}, "mean_difference": 0.091, "mean_absolute_difference_as_percent_of_the_mean_size": 45.9, "mean_absolute_difference_in_changes_between_members_as_percent_of_their_mean_size": 12.9}, "PBEsol against r²SCAN+rVV10": {"on_each_member's_sign": {"agree": 3, "disagree": 0}, "on_each_pair's_order": {"agree": 3, "disagree": 0}, "mean_difference": 0.00867, "mean_absolute_difference_as_percent_of_the_mean_size": 8.4, "mean_absolute_difference_in_changes_between_members_as_percent_of_their_mean_size": 16.1}, "LDA against r²SCAN+rVV10": {"on_each_member's_sign": {"agree": 3, "disagree": 0}, "on_each_pair's_order": {"agree": 3, "disagree": 0}, "mean_difference": -0.185, "mean_absolute_difference_as_percent_of_the_mean_size": 93.3, "mean_absolute_difference_in_changes_between_members_as_percent_of_their_mean_size": 21.7}, "one-shot HSE06 against r²SCAN+rVV10": {"on_each_member's_sign": {"agree": 2, "disagree": 1}, "on_each_pair's_order": {"agree": 3, "disagree": 0}, "mean_difference": 0.128, "mean_absolute_difference_as_percent_of_the_mean_size": 64.5, "mean_absolute_difference_in_changes_between_members_as_percent_of_their_mean_size": 20.3}}}]}